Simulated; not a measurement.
{"title": "Ligand's removal by a hydrogen atom, on α-cristobalite SiO₂(101) with 4.9 single silanols per nm²: first Si₂Cl₆ binds at O–H and loses Cl as HCl; and in this step an H atom takes the grafted group's Cl, as HCl", "sort": "ligand's removal by a hydrogen atom", "process": "Steps of this sort occur in a plasma's half-cycle of atomic layer deposition. These molecules and this surface are one of many combinations that were calculated for comparison, and need not be a working process.", "equation": "O–Si(SiCl₃)Cl₂* + H → O–Si(SiCl₃)Cl* + HCl", "notation": "A star marks what is bound to the surface. The atoms before a grafted atom count the surface's hydrogens that its ligands have taken, and it may be bonded to more. SiCl₃ is trichlorosilyl.", "surface": "α-cristobalite SiO₂(101) with 4.9 single silanols per nm², carrying the product of O–H* + Si₂Cl₆ → O–Si(SiCl₃)Cl₂* + HCl. Its Si atom is bonded to one O of the face's own", "molecules": ["Si₂Cl₆, hexachlorodisilane (HCDS)", "H, hydrogen atom", "HCl, hydrogen chloride"], "series": [{"series": "on several surfaces: first Si₂Cl₆ binds at X–H and loses Cl as HCl; and in this step an H atom takes the grafted group's Cl, as HCl", "what_changes": "the surface", "here": "α-cristobalite SiO₂(101) with 4.9 single silanols per nm²"}, {"series": "on α-cristobalite SiO₂(101) with 4.9 single silanols per nm²: first a precursor of Si binds at O–H and loses Cl as HCl; and in this step an H atom takes the grafted group's Cl, as HCl", "what_changes": "the rest of the precursor", "here": "Si₂Cl₆"}], "method": {"slab": "The slab was cut from the bulk crystal, with two sheets of tetrahedra. Its lowest layers are held at the bulk's places, and their cut bonds are capped with H. Its top was annealed with the learned potential PET-MAD-S 1.6, and r²SCAN+rVV10 then chose among several forms. The cell has r²SCAN+rVV10's own lattice constants. For this record DFT relaxed all but the 40 held atoms of the slab's 118 (Si₃₄H₁₅O₆₄Cl₅), in a periodic cell of 12.86 by 12.86 Å at 99° (1.63 nm²) that is 25 Å high.", "dft": "Plane-wave PAW DFT in our DFT code, with a cutoff of 540 eV (around which the plane waves fade out), the Γ point alone, Gaussian smearing of 0.01 eV and a dipole correction. Each gas is one molecule in a box, at the same cutoff. Structures were converged on r²SCAN+rVV10's own forces, to 0.03 eV/Å unless a doubt says otherwise, by our optimiser, in which a learned potential only chooses the next point. Each energy is then a single point with a search for lower electronic states, magnetic ones included. The values in HSE06-D3(BJ), rev-vdW-DF2, RPBE and ωB97M-V are such single points on r²SCAN+rVV10's structures, and not those methods' own minima or saddles. RPBE has no dispersion term, so can put a state that dispersion binds, as it does a large adsorbed molecule, far too high.", "search": "The radical was set down by rule at the 2 most open sites, and the path was sought in DFT from there, with no wider search. Each saddle has a negative curvature in DFT, and was followed down on both sides. Another path, or another reaction altogether, may exist.", "clusters": "A value “on a cluster” is the slab's in ωB97M-V, plus the named method's less ωB97M-V's on H5Cl2OSi2, which is cut from each structure around the reacting atoms, with H on its 4 cut bonds. A gas is its own cluster. Those runs are our DFT code's, all-electron and scalar-relativistic, with the functionals in x2c-TZVPPall with added diffuse functions, and with no counterpoise correction. CCSD(T) is on restricted Hartree–Fock orbitals, with a frozen core and frozen natural orbitals, in x2c-TZVPPall, and MP2 adds the step to x2c-QZVPPall with diffuse functions, without extrapolating. Whatever the cluster leaves out, such as most of a molecule's binding by dispersion, stays the hybrid's. As a test of the cut, the change from r²SCAN+rVV10 to ωB97M-V in the barrier differs by 0.03 eV between cluster and slab, or 6% of that value.", "zero_point_terms": "They are harmonic, from the vibrations of 6 atoms at and around the reacting bonds, with all the others held. Each is for r²SCAN+rVV10's own states, and needn't suit a method whose value is between others.", "warnings": "The optimiser's points go through the program's interface for dynamics, which can warn of a trajectory's energy whenever the search jumps to an unrelated structure. A real change of electronic state at a given structure shows against its single point, and is then listed as a doubt."}, "known_errors": ["This sort of step hasn't been checked against measurements. Where 17 of our saddles' energies from the gas were set against experiments, mostly for small molecules on silicon and metals, r²SCAN+rVV10 was off by 0.38 eV on average (70% of their mean size), and too low in 16. On the same structures the error was 0.30 eV (55%) in rev-vdW-DF2, 0.28 eV (51%) in RPBE.", "On our structures, mostly of non-metals, VASP's single points repeated 133 of r²SCAN+rVV10's barriers to 0.008 eV on average (1% of their mean size), and 159 reaction energies to 0.012 eV (1%). A finer k-mesh moved such values by under 0.01 eV on average (under 1%), and by 0.17 eV at most.", "Energies are electronic ones, extrapolated to no smearing, with no zero-point, thermal or entropy terms and no spin–orbit coupling. They hold for this slab and coverage, and the slab's size wasn't varied for this case."], "reacting_bonds": {"site_and_mechanism": "at the ligand's Cl", "bonds_to_form": ["H119–Cl118"], "bonds_to_break": ["Si112–Cl118"]}, "outcome": "One saddle was found on the path.", "values": [{"quantity": "barrier", "definition": "The energy of the saddle less that of the path's start. That minimum lies above the reactants apart in ωB97M-V, so there the rise from the gas is larger.", "eV": {"r²SCAN+rVV10": 0.51, "CCSD(T) on a cluster": 0.84, "HSE06-D3(BJ)": 0.63, "rev-vdW-DF2": 0.34, "RPBE": 0.4, "ωB97M-V": 0.81}, "agreement": "The slab's 4 methods with dispersion span 0.47 eV, or 92% of r²SCAN+rVV10's value.", "zero_point_term_to_add_eV": {"r²SCAN+rVV10": 0.03}}, {"quantity": "saddle's energy from the gas", "definition": "The energy of the saddle less that of the reactants apart. It's negative where the saddle lies below the gas's level.", "eV": {"r²SCAN+rVV10": 0.47, "CCSD(T) on a cluster": 0.85, "HSE06-D3(BJ)": 0.61, "rev-vdW-DF2": 0.3, "RPBE": 0.45, "ωB97M-V": 0.85}, "agreement": "The slab's 4 methods with dispersion agree on the sign, and span 0.55 eV, or 117% of r²SCAN+rVV10's value. RPBE, without dispersion, has the same sign as r²SCAN+rVV10.", "zero_point_term_to_add_eV": {"r²SCAN+rVV10": 0.05}}, {"quantity": "reverse barrier", "definition": "The energy of the saddle less that of the path's end.", "eV": {"r²SCAN+rVV10": 0.6, "CCSD(T) on a cluster": 0.89, "HSE06-D3(BJ)": 0.72, "rev-vdW-DF2": 0.6, "RPBE": 0.61, "ωB97M-V": 0.85}, "agreement": "The slab's 4 methods with dispersion span 0.25 eV, or 42% of r²SCAN+rVV10's value.", "zero_point_term_to_add_eV": {"r²SCAN+rVV10": -0.12}}, {"quantity": "largest rise", "definition": "Each method's own largest rise from one state to a later one, between the reactants and the products, among the states that it calculated. In r²SCAN+rVV10 it's from the path's start to the saddle.", "eV": {"r²SCAN+rVV10": 0.51, "CCSD(T) on a cluster": 0.85, "HSE06-D3(BJ)": 0.63, "rev-vdW-DF2": 0.34, "RPBE": 0.45, "ωB97M-V": 0.85}, "agreement": "The slab's 4 methods with dispersion span 0.51 eV, or 100% of r²SCAN+rVV10's value.", "zero_point_term_to_add_eV": {"r²SCAN+rVV10": 0.03}}, {"quantity": "adsorption energy", "definition": "The energy of the path's start less that of the reactants apart. It's negative where the gas binds, before it reacts. That state is only where the aimed path led, and no other place was searched.", "eV": {"r²SCAN+rVV10": -0.04, "CCSD(T) on a cluster": 0.01, "HSE06-D3(BJ)": -0.01, "rev-vdW-DF2": -0.04, "RPBE": 0.05, "ωB97M-V": 0.04}, "agreement": "The slab's 4 methods with dispersion disagree on the sign, and span 0.08 eV. RPBE, without dispersion, has the opposite sign to r²SCAN+rVV10.", "zero_point_term_to_add_eV": {"r²SCAN+rVV10": 0.02}}, {"quantity": "reaction energy", "definition": "The energy of the products apart less that of the reactants apart. It's negative where the step releases energy. The surface after was relaxed from this path's end, and may not be in its lowest form.", "eV": {"r²SCAN+rVV10": 0.23, "CCSD(T) on a cluster": 0.28, "HSE06-D3(BJ)": 0.26, "rev-vdW-DF2": 0.03, "RPBE": -0.07, "ωB97M-V": 0.32}, "agreement": "The slab's 4 methods with dispersion agree on the sign, and span 0.29 eV, or 126% of r²SCAN+rVV10's value. RPBE, without dispersion, has the opposite sign to r²SCAN+rVV10.", "zero_point_term_to_add_eV": {"r²SCAN+rVV10": 0.13}}, {"quantity": "reaction energy before anything leaves", "definition": "The energy of the path's end less that of the reactants apart.", "eV": {"r²SCAN+rVV10": -0.13, "CCSD(T) on a cluster": -0.04, "HSE06-D3(BJ)": -0.11, "rev-vdW-DF2": -0.3, "RPBE": -0.16, "ωB97M-V": 0.0}, "agreement": "The slab's 4 methods with dispersion span 0.30 eV, or 231% of r²SCAN+rVV10's value. RPBE, without dispersion, has the same sign as r²SCAN+rVV10.", "zero_point_term_to_add_eV": {"r²SCAN+rVV10": 0.18}}, {"quantity": "desorption energy of what leaves", "definition": "The energy of the products apart less that of the path's end. It includes the surface's relaxation afterwards, and no barrier to it was searched for.", "eV": {"r²SCAN+rVV10": 0.36, "CCSD(T) on a cluster": 0.32, "HSE06-D3(BJ)": 0.37, "rev-vdW-DF2": 0.34, "RPBE": 0.09, "ωB97M-V": 0.32}, "agreement": "The slab's 4 methods with dispersion agree on the sign, and span 0.05 eV, or 14% of r²SCAN+rVV10's value. RPBE, without dispersion, has the same sign as r²SCAN+rVV10.", "zero_point_term_to_add_eV": {"r²SCAN+rVV10": -0.05}}], "rate_constants": {"about": "log₁₀ of rates in s⁻¹ over one saddle at one site, by harmonic transition-state theory. Each takes its method's energies, and r²SCAN+rVV10's quantum vibrations of the atoms that the zero-point terms cover, with those under 50 cm⁻¹ raised to that. The spread is that of the methods with dispersion. It isn't the whole error, since tunnelling, other paths, anharmonic motion and the other atoms' entropy are left out. None is given where a barrier is too low for the theory, or from a molecule that the method binds by under 3kT. They haven't been checked against measurements, and aren't rates of growth or etching.", "tables": [{"of": "From the gas over the saddle. It's for a free site and an ideal gas at 1 Torr, and holds while adsorbed molecules mostly desorb again. None is given where they would mostly fill the site.", "rates": [{"celsius": 100, "log10_per_second": {"r²SCAN+rVV10": -1.3, "CCSD(T) on a cluster": -6.4, "HSE06-D3(BJ)": -3.2, "rev-vdW-DF2": 1.1, "RPBE": -1.0, "ωB97M-V": -6.4}, "spread_in_decades": 7.5}, {"celsius": 200, "log10_per_second": {"r²SCAN+rVV10": 0.2, "CCSD(T) on a cluster": -3.9, "HSE06-D3(BJ)": -1.3, "rev-vdW-DF2": 2.0, "RPBE": 0.4, "ωB97M-V": -3.9}, "spread_in_decades": 5.9}, {"celsius": 300, "log10_per_second": {"r²SCAN+rVV10": 1.1, "CCSD(T) on a cluster": -2.3, "HSE06-D3(BJ)": -0.1, "rev-vdW-DF2": 2.6, "RPBE": 1.3, "ωB97M-V": -2.2}, "spread_in_decades": 4.9}, {"celsius": 400, "log10_per_second": {"r²SCAN+rVV10": 1.8, "CCSD(T) on a cluster": -1.1, "HSE06-D3(BJ)": 0.7, "rev-vdW-DF2": 3.1, "RPBE": 1.9, "ωB97M-V": -1.1}, "spread_in_decades": 4.2}]}, {"of": "Backwards from the path's end over the saddle. The molecule can desorb instead, so this doesn't rank gases by how readily they react.", "rates": [{"celsius": 100, "log10_per_second": {"r²SCAN+rVV10": 5.9, "CCSD(T) on a cluster": 2.0, "HSE06-D3(BJ)": 4.3, "rev-vdW-DF2": 6.0, "RPBE": null, "ωB97M-V": 2.6}, "spread_in_decades": 4.0}, {"celsius": 200, "log10_per_second": {"r²SCAN+rVV10": 7.3, "CCSD(T) on a cluster": 4.2, "HSE06-D3(BJ)": 6.0, "rev-vdW-DF2": 7.4, "RPBE": null, "ωB97M-V": 4.7}, "spread_in_decades": 3.2}, {"celsius": 300, "log10_per_second": {"r²SCAN+rVV10": 8.2, "CCSD(T) on a cluster": 5.7, "HSE06-D3(BJ)": 7.2, "rev-vdW-DF2": 8.3, "RPBE": null, "ωB97M-V": 6.1}, "spread_in_decades": 2.6}, {"celsius": 400, "log10_per_second": {"r²SCAN+rVV10": 8.9, "CCSD(T) on a cluster": 6.7, "HSE06-D3(BJ)": 8.0, "rev-vdW-DF2": 8.9, "RPBE": null, "ωB97M-V": 7.0}, "spread_in_decades": 2.2}]}]}, "notes": ["A separate search over sites and conformers found no product of this equation alone that lies more than 0.05 eV below this path's."], "states": {"about": "All of these are r²SCAN+rVV10's, unless a key names another method. An atom's number is its place in the cell, and a bonded neighbour is any atom within about 1.3 times the sum of the covalent radii, which at a saddle can be a mere contact. Energies count from the surface before the step, with any arriving gas far away. An imaginary wavenumber is from DFT's curvature along a direction that the optimiser's model gave, so its size is a lower limit. Stiff vibrations are the harmonic ones above 1300 cm⁻¹, of the atoms around the reacting bonds alone. Atoms' moments are Hirshfeld's. A slab's gap and edges are those of the whole thin slab at its k-points, surface states and underside included, so they aren't the material's own. Where a molecule has no bound empty level, its LUMO is a state of its box. The dipole is the whole cell's, and is positive where its positive end is on top.", "in_order": [{"state": "the surface before the step", "is": "a minimum", "lengths_Å": {"Si112–Cl118": 2.05}, "bonded_neighbours_Å": {"Si112": "O105 1.61, Cl117 2.03, Cl118 2.05, Si114 2.34", "Cl118": "Si112 2.05"}, "bader_charges_e": {"Si112": 2.42, "Cl118": -0.77}, "gap_eV": {"r²SCAN+rVV10": 6.0, "HSE06-D3(BJ)": 6.79}, "band_edges_from_the_vacuum_eV": {"r²SCAN+rVV10": {"highest_filled": -7.78, "lowest_empty": -1.78}, "HSE06-D3(BJ)": {"highest_filled": -8.33, "lowest_empty": -1.54}}, "dipole_e_Å": -0.1}, {"state": "the arriving gas", "is": "an atom of H", "bonded_neighbours_Å": {"H119": "none"}, "bader_charges_e": {"H119": 0.0}, "moments_muB": {"molecule": 1.0, "H119": 1.0}}, {"state": "the path's start", "is": "a minimum", "energy_eV": -0.04, "lengths_Å": {"H119–Cl118": 3.07, "Si112–Cl118": 2.05}, "bonded_neighbours_Å": {"Si112": "O105 1.61, Cl117 2.03, Cl118 2.05, Si114 2.34", "Cl118": "Si112 2.05", "H119": "none"}, "bader_charges_e": {"Si112": 2.42, "Cl118": -0.77, "H119": 0.01}, "moments_muB": {"cell": 1.0, "H119": 0.92}, "gap_eV": {"r²SCAN+rVV10": 4.61, "HSE06-D3(BJ)": 6.37}, "dipole_e_Å": -0.09}, {"state": "the saddle", "is": "a saddle", "energy_eV": 0.47, "lengths_Å": {"H119–Cl118": 1.52, "Si112–Cl118": 2.33}, "angles_deg": {"Si112–Cl118–H119": 170}, "imaginary_wavenumber_per_cm": 392, "bonded_neighbours_Å": {"Si112": "O105 1.61, Cl117 2.04, Cl118 2.33, Si114 2.34", "Cl118": "H119 1.52, Si112 2.33", "H119": "Cl118 1.52"}, "bader_charges_e": {"Si112": 2.06, "Cl118": -0.52, "H119": 0.11}, "moments_muB": {"cell": 1.0, "H119": 0.38, "Si112": 0.26, "Cl118": 0.18}, "gap_eV": {"r²SCAN+rVV10": 1.96, "HSE06-D3(BJ)": 2.3}, "dipole_e_Å": -0.09}, {"state": "the path's end", "is": "a minimum", "energy_eV": -0.13, "lengths_Å": {"H119–Cl118": 1.3, "Si112–Cl118": 5.62}, "stiff_vibrations_per_cm": [2713], "bonded_neighbours_Å": {"Si112": "O105 1.62, Cl117 2.05, Si114 2.36", "Cl118": "H119 1.30", "H119": "Cl118 1.30"}, "bader_charges_e": {"Si112": 1.74, "Cl118": -0.36, "H119": 0.35}, "moments_muB": {"cell": 1.0, "Si112": 0.64, "Si114": 0.11}, "gap_eV": {"r²SCAN+rVV10": 2.11, "HSE06-D3(BJ)": 2.59}, "dipole_e_Å": -0.22}, {"state": "the surface after the step", "is": "a minimum", "bonded_neighbours_Å": {"Si112": "O105 1.62, Cl117 2.05, Si114 2.36"}, "bader_charges_e": {"Si112": 1.73}, "moments_muB": {"cell": 1.0, "Si112": 0.65, "Si114": 0.11}, "gap_eV": {"r²SCAN+rVV10": 2.12, "HSE06-D3(BJ)": 2.59}, "band_edges_from_the_vacuum_eV": {"r²SCAN+rVV10": {"highest_filled": -5.83, "lowest_empty": -3.72}, "HSE06-D3(BJ)": {"highest_filled": -6.23, "lowest_empty": -3.64}}, "dipole_e_Å": -0.06}, {"state": "the leaving gas", "is": "a molecule of HCl", "lengths_Å": {"H119–Cl118": 1.28}, "stiff_vibrations_per_cm": [2968], "bonded_neighbours_Å": {"Cl118": "H119 1.28", "H119": "Cl118 1.28"}, "bader_charges_e": {"Cl118": -0.29, "H119": 0.29}, "homo_lumo_gap_eV": {"r²SCAN+rVV10": 7.77, "HSE06-D3(BJ)": 8.29}}]}, "structures": {"about": "Positions in Å of the reacting groups and the atoms that hold them, with the vacuum along +z. The slab is periodic in its plane, so two bonded atoms may be printed a cell apart. The minima and saddles are r²SCAN+rVV10's.", "the path's start": "O105 4.90 11.61 14.18; Si112 5.25 11.75 15.74; Si114 5.88 13.93 16.29; Cl117 6.72 10.43 16.25; Cl118 3.54 11.30 16.78; H119 0.49 11.11 16.55", "the saddle": "O105 4.90 11.61 14.18; Si112 5.27 11.77 15.74; Si114 5.92 13.95 16.26; Cl117 6.68 10.40 16.28; Cl118 3.24 11.24 16.76; H119 1.89 10.70 17.23", "the path's end": "O105 4.93 11.64 14.21; Si112 5.33 11.78 15.78; Si114 6.00 14.00 16.24; Cl117 6.87 10.49 16.20; Cl118 0.68 8.63 15.62; H119 0.80 7.90 14.55"}, "run_times": ["search for the lowest product with the learned potential PET-MAD and D3(BJ), 2 runs (119 to 120 atoms): 284 to 592 s each on 16 vCPUs (AMD EPYC, Intel Xeon).", "first guesses at the step's saddles with the learned potential PET-MAD and D3(BJ) (120 atoms): 275 s on 16 vCPUs (Intel Xeon).", "relaxations with a learned potential, and not DFT (118 atoms): 41 s on one shared H100.", "checks of the proposed structures with the learned potential PET-MAD and D3(BJ) (120 atoms): 32 s on 8 vCPUs (AMD EPYC).", "r²SCAN+rVV10 relaxation in our DFT code, with the learned potential PET-MAD choosing the steps, 11 runs (112 to 118 atoms): 29 to 734 s each on 16 vCPUs (AMD EPYC, AMD EPYC 9755, Intel Xeon, Intel Xeon 6975P-C).", "r²SCAN+rVV10 single point in our DFT code, with a search for lower electronic states, 14 runs (112 to 119 atoms): 43 to 516 s each on 16 vCPUs (AMD EPYC, AMD EPYC 9755, Intel Xeon).", "r²SCAN+rVV10 relaxation of a molecule in our DFT code, with the learned potential PET-MAD choosing the steps, 3 runs (1 to 8 atoms): 18 to 27 s each on 8 vCPUs (AMD EPYC, AMD EPYC 9755).", "r²SCAN+rVV10 single point of a molecule in our DFT code, with a search for lower electronic states, 3 runs (1 to 8 atoms): 25 to 30 s each on 8 vCPUs (AMD EPYC, AMD EPYC 9755).", "r²SCAN+rVV10 search for saddles and their ends in our DFT code, with the learned potential PET-MAD choosing the steps (119 atoms): 1,961 s on 16 vCPUs (Intel Xeon).", "rev-vdW-DF2 single point of a molecule in our DFT code, with a search for lower electronic states, 2 runs (1 to 2 atoms): 17 to 22 s each on 8 vCPUs (AMD EPYC, AMD EPYC 9755).", "RPBE single point of a molecule in our DFT code, with a search for lower electronic states, 2 runs (1 to 2 atoms): 10 to 11 s each on 8 vCPUs (AMD EPYC, AMD EPYC 9755).", "HSE06-D3(BJ) single point of a molecule in our DFT code, with a search for lower electronic states, 2 runs (1 to 2 atoms): 9 to 25 s each on 8 vCPUs (AMD EPYC, AMD EPYC 9755).", "ωB97M-V single point of a molecule in our DFT code, with a search for lower electronic states, 2 runs (1 to 2 atoms): 31 to 57 s each on 8 vCPUs (AMD EPYC, AMD EPYC 9755).", "rev-vdW-DF2 single point in our DFT code, with a search for lower electronic states (118 atoms): 44 s on 16 vCPUs (AMD EPYC).", "RPBE single point in our DFT code, with a search for lower electronic states (118 atoms): 28 s on 16 vCPUs (AMD EPYC).", "HSE06-D3(BJ) single point in our DFT code, with a search for lower electronic states (118 atoms): 12 s on one H200.", "ωB97M-V single point in our DFT code, with a search for lower electronic states (118 atoms): 32 s on one H200.", "rev-vdW-DF2 single points on 4 structures in our DFT code, with a search for lower electronic states (119 atoms): 383 s on 16 vCPUs (AMD EPYC).", "RPBE single points on 4 structures in our DFT code, with a search for lower electronic states (119 atoms): 369 s on 16 vCPUs (Intel Xeon).", "HSE06-D3(BJ) single points on 4 structures in our DFT code, with a search for lower electronic states (119 atoms): 1,596 s on 16 vCPUs (AMD EPYC 9755).", "ωB97M-V single points on 4 structures in our DFT code, with a search for lower electronic states (119 atoms): 5,019 s on 16 vCPUs (AMD EPYC 9755).", "r²SCAN+rVV10 force constants by finite differences in our DFT code, 5 runs (117 to 119 atoms): 311 to 2,155 s each on 16 vCPUs (AMD EPYC, AMD EPYC 9755, Intel Xeon).", "r²SCAN+rVV10 force constants by finite differences in our DFT code, 2 runs (1 to 2 atoms): 34 to 42 s each on 8 vCPUs (AMD EPYC, AMD EPYC 9755).", "single points of a molecule or a capped cluster in HSE06-D3(BJ), ωB97M-V, r²SCAN+rVV10, in a triple-zeta basis, in our DFT code, 7 runs (1 to 10 atoms): 3 to 40 s each on 8 vCPUs (AMD EPYC, Intel Xeon).", "CCSD(T) of a molecule or a capped cluster in a triple-zeta basis, with MP2 in a quadruple-zeta one, in our DFT code, 7 runs (1 to 10 atoms): 2 to 644 s each on 8 vCPUs (AMD EPYC, Intel Xeon)."]}